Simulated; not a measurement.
{"formula": "TaBSe", "space_group": "R-3m", "property": "electric field gradients and quadrupole couplings", "method": {"name": "r²SCAN+rVV10", "program": "dft", "known_error": "In our tests on 74 crystals, 83 quadrupole couplings of various elements lay typically 10% from the measured ones, and within 25% four times in five, though small ones can be far off."}, "notes": ["The gradients are for atoms at rest. Vzz is the tensor's principal value of largest size. A coupling is the size of eQVzz/h, for the isotope's tabulated quadrupole moment Q (Stone, IAEA, INDC(NDS)-0833, 2021).", "Spin–orbit coupling is left out, which can move the gradients at and beside Ta. In our tests it moved some heavy elements' by next to nothing, and Bi's in Bi₂Se₃ by over half."], "caution": "Some of these results are doubtful; see the notes after them.", "structure": {"cell": {"a": 3.246, "c": 29.65}, "sites": [["Ta", "6c", 0, 0, 0.0521], ["B", "6c", 0, 0, 0.3338], ["Se", "6c", 0, 0, 0.2215]], "relaxed_in": "r²SCAN+rVV10", "starting_structure": "a calculated one from the Alexandria database"}, "values": {"sites": {"Ta": {"Vzz_1e21_V_per_m2": -11.7, "asymmetry": 0.0, "isotope": "181Ta", "quadrupole_coupling_size_MHz": 899, "highest_NQR_line_MHz": 193}, "B": {"Vzz_1e21_V_per_m2": -0.46, "asymmetry": 0.0, "Vzz_axis": "along c", "isotope": "11B", "quadrupole_coupling_size_MHz": 0.456, "highest_NQR_line_MHz": 0.228}, "Se": {"Vzz_1e21_V_per_m2": -4.39, "asymmetry": 0.0}}}, "ground_state": {"method": "r²SCAN+rVV10", "program": "dft", "energy_above_hull_meV_per_atom": 0, "magnetic_order": "none"}, "notes_on_the_results": {"notes": ["By Löwdin's projections, B's p orbital along the axis of Vzz holds 0.97 electrons, and the two across it 0.84 each on average. These counts move charge from anions to cations, so they compare only between sites with like neighbours, and to about 0.03 electron. In our tests an imbalance of under 0.2 electron followed the gradient poorly.", "At Ta and Se, a coarser mesh of k-points may change the gradient by up to a quarter, or by 0.04 × 10²¹ V/m² where it is small."]}, "run_times": {"this_property": ["r²SCAN+rVV10 single point with electric field gradients (6 atoms, 5,292 k-points): 13 s on 16 vCPUs (AMD EPYC).", "r²SCAN+rVV10 single point with electric field gradients (6 atoms, 2,000 k-points): 18 s on 4 vCPUs (AMD EPYC).", "r²SCAN+rVV10 single point (6 atoms, 1,024 k-points): 15 s on 4 vCPUs (AMD EPYC).", "Together these used 5.7 vCPU-minutes."]}}